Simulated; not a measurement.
{"formula": "MgCrO3", "space_group": "Pnma", "property": "magnetic ordering temperature, exchange couplings and magnons", "method": {"name": "r²SCAN+U (U = 1 eV on Cr) fit to collinear orders' energies, with a classical Monte Carlo", "program": "The DFT code and UppASD 6.0.2", "known_error": "On oxides and fluorides with a U it was mostly too low, and came within a quarter of the measured ordering temperature for 7 of 9 in our first test but only 1 of 11 in a second, where it gave 0.1 to 2 times the measured one, and it was far too high for a ferromagnetic iodide."}, "notes": ["The couplings are from the energies of collinear orders, with the relaxed crystal held. 20 runs were made, in cells of up to 40 atoms. The k-meshes have 48 to 96 points.", "The Curie–Weiss temperature is much rougher than an ordering temperature, and can have the wrong sign where couplings compete.", "A coupling's neighbours are the number of such pairs that an atom of its first site has, on average.", "With the same couplings, quantum spins S would have mean-field and Curie–Weiss temperatures (S + 1)/S times as large as these classical ones.", "With a U the couplings and magnons may still be too strong. Classical spins order too low, which can hide that in the temperature.", "The remaining notes are on the crystal's structure and ground state.", "r²SCAN+U can choose the wrong magnetic order, or give one to a crystal that really has none."], "structure": {"cell": {"a": 5.127, "b": 7.286, "c": 4.963}, "sites": [["Mg", "4c", 0.0583, 0.25, 0.4915], ["Cr", "4a", 0, 0, 0], ["O", "4c", 0.4444, 0.25, 0.6218], ["O", "8d", 0.1906, 0.5637, 0.6789]], "relaxed_in": "r²SCAN+U (U = 1 eV on Cr)", "starting_structure": "a calculated one from the Materials Project"}, "values": {"curie_temperature_K": 224, "mean_field_temperature_K": 317, "curie_weiss_temperature_K": 317, "model_keeps_the_order": true, "magnon_bandwidth_meV": 156, "spin_wave_stiffness_meV_Å2": 203, "exchange_stiffness_pJ_per_m": 3.5, "mean_spins_with_what_they_induce_μB": {"Cr": 2.0}, "chief_couplings": [{"pair": "Cr–Cr", "distance_Å": 3.57, "neighbours": 4, "J_meV": 16.7}, {"pair": "Cr–Cr", "distance_Å": 3.64, "neighbours": 2, "J_meV": -2.3}, {"pair": "Cr–Cr", "distance_Å": 4.96, "neighbours": 2, "J_meV": 0.8}, {"pair": "Cr–Cr", "distance_Å": 5.1, "neighbours": 4, "J_meV": 2.7}, {"pair": "Cr–Cr", "distance_Å": 5.13, "neighbours": 2, "J_meV": 2.3}, {"pair": "Cr–Cr", "distance_Å": 6.16, "neighbours": 4, "J_meV": 0.25}, {"pair": "Cr–Cr", "distance_Å": 6.29, "neighbours": 4, "J_meV": 0.27}, {"pair": "Cr–Cr", "distance_Å": 7.14, "neighbours": 2, "J_meV": -0.8}, {"pair": "Cr–Cr", "distance_Å": 7.29, "neighbours": 2, "J_meV": 1.0}]}, "ground_state": {"method": "r²SCAN+U", "program": "dft", "energy_above_hull_meV_per_atom": 118, "magnetic_order": "ferromagnetic"}, "notes_on_the_results": {"notes": ["They are fitted to E = −Σ J e·e over pairs of unit vectors, so a positive J favours parallel spins. There are 10 couplings, out to 7.3 Å, which take in those of longer bonds. Of the couplings, 1 is too small to tell from none, and taken as none. The fit has no separate term for one bond within that reach, at 7.14 Å, so its coupling is either missing or taken in by others. The fit misses the energies by 0.64 meV per spin, where those energies span 78 meV per spin. With only 7 of the couplings it misses by 1.2, so the others may be standing in for something else, and the results are rough.", "All of one atom's couplings add up to: Cr +82.0 meV.", "In the model this order is stable against every small turn, so no spiral, canting or other order lies lower.", "The magnons are from linear spin-wave theory without anisotropy. Their stiffness is the geometric mean of three principal values that run from 110 to 310 meV Å².", "The remaining notes are on the crystal's structure and ground state.", "Another structure of this formula, one built by analogy with a form of MgMnO₃, in space group P-1, lies 49 meV per atom below the crystal.", "In our tests on oxides of tetravalent or pentavalent Cr, so narrow a gap in r²SCAN with a U was typically a quarter of HSE06's. So it may be several times too narrow, though the only one that we could set against measurement was too wide."]}, "run_times": {"this_property": ["r²SCAN+U single point, 19 runs (spin-polarised): from 6 s (20 atoms, 96 k-points) to 56 s (40 atoms, 4×4×4 k-mesh) on 16 vCPUs, summing to 10 min.", "r²SCAN+U single point (20 atoms, 96 k-points, spin-polarised): 48 s on 4 vCPUs (Intel Xeon).", "UppASD, classical Heisenberg Monte Carlo temperature scan with the model's ground state and spin waves (4 spins and 52 couplings per cell, supercells of some thousands of spins): 22 s on 16 vCPUs (AMD EPYC).", "Together these used 2.8 vCPU-hours."]}}